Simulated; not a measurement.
{"formula": "VO2", "space_group": "P4/ncc", "property": "refractive index and optical absorption", "method": {"name": "r²SCAN+U by independent particles, moved to HSE06's gap, without excitons, local fields, phonons or spin–orbit coupling", "program": "dft", "known_error": "We have no test on magnets, and in our tests on 54 other crystals with direct gaps over 1.2 eV, it missed the refractive index measured below the gap by 3% on average."}, "notes": ["HSE06 can hold up moments and open a false gap in a compound that is really a metal, as many with one d electron or a mixed valence are.", "The onsets share the error of HSE06's gap. In our tests on seven magnetic oxides of Ti or V, HSE06's gap was 0.9 to 2.2 eV wider than the measured one.", "The remaining notes are on the crystal's structure and ground state.", "r²SCAN+U can choose the wrong magnetic order, or give one to a crystal that really has none.", "A U can give moments to a compound with one d electron that really has none, as it does the metal SrVO₃, and VO₂, whose ions really pair."], "caution": "Some of these results are doubtful; see the notes after them.", "structure": {"origin_choice": 2, "cell": {"a": 8.463, "c": 7.63}, "sites": [["V", "16g", 0.0475, 0.7272, 0.1256], ["O", "16g", 0.0905, 0.0889, 0.3757], ["O", "16g", 0.0981, 0.744, 0.3756]], "relaxed_in": "r²SCAN+U (U = 1 eV on V)", "starting_structure": "a calculated one from the Materials Project"}, "values": {"refractive_index_at_long_wavelengths": 2.38, "electronic_permittivity": 5.65, "refractive_index_at_589_nm": 2.54, "refractive_index_at_589_nm_by_polarisation": {"across c": 2.67, "along c": 2.26}, "birefringence_at_long_wavelengths": 0.316, "birefringence_at_589_nm": 0.408, "abbe_number": null, "onset_of_direct_absorption_at_1_per_μm_eV": 2.57, "onset_above_band_gap_eV": 0.1, "onset_of_direct_absorption_at_10_per_μm_eV": 3.38, "direct_absorption_at_589_nm_per_μm": 0, "efficiency_of_an_ideal_solar_cell_0.5_μm_thick_by_direct_absorption_percent": 9.9}, "measured": ["Measured on VO2 (P21/c): electronic permittivity 9.7.", "Measured on VO2 (P21/c): electronic permittivity 12 (295 K, infrared micro-transmission).", "Measured on VO2 (P21/c): refractive index 2.76 (at 3400 nm).", "Measured on VO2 (P21/c): refractive index 2.51 (at 630 nm).", "Measured on VO2 (P21/c): refractive index 2.59."], "ground_state": {"method": "r²SCAN+U", "program": "dft", "energy_above_hull_meV_per_atom": 15, "magnetic_order": "antiferromagnetic"}, "notes_on_the_results": {"notes": ["Every transition is moved up by 1.48 eV, which makes the least direct gap 2.47 eV, as in HSE06. That is also its band gap.", "The transition across r²SCAN+U's least direct gap, at M, is forbidden or nearly so: its Kane energy 2|p|²/m is under 0.01 eV. The first transition at that point whose mean Kane energy is 1 eV or more lies 2.81 eV higher.", "Some polarisation reaches 1 per μm at 2.55 eV, and at 2.79 eV all of them do, a spread of 0.24 eV. By axis, it is first reached at 2.55 eV across c and 2.79 eV along c.", "Up to 9 eV, the mean ε₂, smoothed, has peaks of 0.53 at 2.8 eV, 8.4 at 3.7 eV, 7.4 at 6.1 eV and 7.8 at 6.8 eV.", "The mean index rises by 0.2074 from 656 to 486 nm, for an Abbe number of 7.4, which doesn't count, since the crystal absorbs at or near those wavelengths.", "Sunlight (AM1.5G) offers 6.6 mA/cm² above the band gap of 2.47 eV, of which a film 500 nm thick on a mirror, with no reflection at its front, absorbs 5.0. With only the radiative loss of a perfect absorber with that gap, a film's efficiency would be 9.9%. That is as uncertain as the absorption near the edge.", "The shift exceeds the gap that it corrects, so the strength of the absorption near the edge is uncertain. Where that absorption is strong, the index is uncertain too, even at long wavelengths. In a magnet one shift for all transitions is crude, and those within an ion's own shell, which colour many such crystals, are missing.", "The remaining notes are on the crystal's structure and ground state.", "The crystal lies 15 meV per atom above another structure of this formula, one from our own calculations in space group P2_1/c.", "Another structure of this formula, a measured one (COD 3000344) in space group P2_1/c, lies 6 meV per atom below the crystal."]}, "run_times": {"this_property": ["HSE06 single point with band energies (48 atoms, 3×3×3 k-mesh, bands at 5 k-points, spin-polarised): 1.9 min on 32 vCPUs (AMD EPYC).", "r²SCAN+U single point with independent-particle optics, 2 runs (48 atoms, 72 k-points, spin-polarised): 82 s (1 k-point for the optics, 139 empty bands) and 34 min (206 empty bands) on 16 vCPUs (AMD EPYC).", "Together these used 11 vCPU-hours."]}}